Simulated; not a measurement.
{"property": "core-level binding energies and their shifts (XPS)", "surface": "fluorinated bixbyite In₂O₃(111), with 3.4 bridging F per nm²", "species": "MoF6 (molybdenum hexafluoride), after a reaction on the surface. It is split into F5MoO (with O from the slab, bonded to the surface's In) and F (bonded to the surface's In). Within the adsorbate 1 Mo–F bond opened. Within the slab 3 In–O bonds opened.", "structure_from": "r²SCAN+rVV10 in our DFT code relaxed it, after a search with a learned potential. That search was for the whole adsorbate and met this product on the way, so other products may lie lower, and the barrier to it wasn't calculated. In that functional it lies at -2.63 eV from the clean slab and the free adsorbate.", "series": ["Core levels of the products of the adsorption of compounds of Mo on fluorinated bixbyite In₂O₃(111), with 3.4 bridging F per nm², changing the ligands", "Core levels of the products of the adsorption of the compounds MF6 on fluorinated bixbyite In₂O₃(111), with 3.4 bridging F per nm², changing the central atom M", "Core levels of the products of the adsorption of MoF6 on fluorinated crystalline oxides, changing the oxide", "Core levels of the products of the adsorption of MoF6 on bixbyite In₂O₃(111), changing how the surface is ended"], "slab": "The slab was cut from the bulk crystal, with 3 trilayers, of which the lowest is held. Some of the top layer's O were each exchanged for two F, at places that were sought with the learned potential PET-MAD and ranked in r²SCAN+rVV10. Its back has the same ending, which is held too. Here its cell has 18 F, 66 O, 48 In and Mo in all, on 1.78 nm², which makes 0.56 of the added species per nm².", "definition": "A binding energy is the energy that takes one electron out of that atom's core shell, with the other electrons relaxed and the nuclei held, as in the main line of an X-ray photoelectron spectrum (XPS). It counts from the clean face's vacuum level, with the substrate's own lines held where they are on the clean face, as spectra are aligned in practice. A measured spectrum counts from the sample's Fermi level, and so lies several eV lower, so it's the distances between the lines here, the substrate's included, that compare with one. A shift is this line less the other, so that a positive one is a higher binding energy. Its initial-state part is the change in the depth of the shell's Kohn–Sham level without a hole, and its final-state part is the rest, which is negative where the hole is better screened. Satellites, multiplets and vibrations are left out.", "method": "Plane-wave PAW DFT in VASP 6.6.1, in r²SCAN, HSE06 and PBEsol, all on that one structure, with a cutoff of 450 eV, real-space projectors, Gaussian smearing of 0.05 eV, the Γ point, and the Coulomb kernel cut off across the vacuum. The PAW files are F, O, In_d and Mo_sv. Each energy is the difference of two self-consistent total energies, with and without the hole (ΔSCF). The hole is spherical and has no spin, and the rest of the core is frozen. The runs have no spin. The electron leaves the slab. Our own classical correction turns the thin slab, with a hole in every cell, into a thick solid with one hole. It treats the hole as a charge in a layered dielectric (after Komsa and Pasquarello, Phys. Rev. Lett. 110, 095505, 2013), whose permittivity is the slab's own answer to a field in r²SCAN. With a hole the bands' fillings are held, with few or no empty bands, so VASP's warnings of too few bands and of their order are expected. The energy is minimised until a step gains under 3 meV, or for at most 16 steps (twice, if those still gain over 30), in PBEsol from the ground state's orbitals, and then in each other functional from the last one's. That aims at the state which grows out of the ground state, though where the hole pulls an empty level down, electrons can drift into it. Charges are Bader's, from critic2, and count the hole's own. They're only a rough guide to a shift, since a hole makes its atom's basin swell, and the border between two atoms of one element moves easily. So a species' gain of Bader electrons overstates what the hole draws from the slab, most of all where its atom is bonded to the surface. A bond here is a distance within about 0.4 Å of the sum of two covalent radii.", "scale": "", "known_errors": "Our lab check was on OH, water and small molecules on oxides, half of them on TiO₂. r²SCAN missed 14 measured shifts between two lines of one element in one sample by 0.30 eV on average, or 11% of their mean size (HSE06 by 0.31 eV and PBEsol by 0.29 eV), and by 1.1 at most, and had the right sign in 14 of the 14 of 0.2 eV or more. It missed 4 distances between lines of unlike elements by 0.34 eV on average, or 0.16% (HSE06 by 0.26 eV and PBEsol by 0.53 eV), and by 0.5 at most. That met our own marks. It had no case like this one, with such a species on this sort of substrate, so these values' errors may be larger. A transition metal's own line in a compound is less sure: r²SCAN missed 6 measured shifts of Ti, Cr, Fe and Co between gases by 0.45 eV on average, or 18% (HSE06 by 0.30 eV). The scale of Mo and In is set in a metallic crystal, and carries over to other materials less well. On such scales r²SCAN's binding energies of gases were off from measurements by -0.1 to +0.1 eV for Sn, -1.2 to -0.3 eV for Ti, -1.1 to -0.3 eV for Cr, +0.3 to +0.4 eV for Fe and +0.2 to +0.9 eV for Co (at most 0.3%), and no other element was tested. A distance between such a line and another element's has that error too, and shifts between like compounds should be surer. On the molecules by which we chose the PAW files, r²SCAN's shifts differed on average from those of all-electron PySCF, whose whole core relaxes, by 0.17 eV for Mo (3%; 4 molecules; 0.04 eV in the final-state part alone), 0.03 eV for F (3%; 8 molecules; 0.01 eV in the final-state part alone), 0.04 eV for In (2%; 3 molecules; 0.08 eV in the final-state part alone) and 0.03 eV for O (2%; 8 molecules; 0.05 eV in the final-state part alone). In tests on a few insulators and semiconductors, a line moved by 0.03 eV on average and 0.16 at most with the holes twice as far apart, at the same coverage (21 holes, in PBEsol); by 0.03 eV on average and 0.10 at most with a thicker slab (9 holes, in PBEsol); by 0.01 eV on average and 0.08 at most with a finer k-mesh (15 holes, in PBEsol); by 0.03 eV on average and 0.13 at most with a cutoff of 600 eV and exact projectors (9 holes, in r²SCAN). Between our thin slabs of one compound, the distance of the substrate's own lines from each other varies by up to about 0.4 eV (0.7 in SrTiO₃). No shift of a surface species from a free molecule was checked against measurements, and such a one also has the error of the face's vacuum level. The lines are for this coverage, and include the field of the species in the other cells. In three PBEsol tests outside metals, a quarter of the coverage moved a line by 0.14 to 0.37 eV, or 14 to 27% of the species' change to the vacuum level. A line also depends on its structure: bonds 0.02 Å shorter moved one molecule's Hf 4f by 0.22 eV.", "substrate": {"about": "Its own lines are of a hole on one atom near the clean slab's middle, which is only 4 Å under its outermost atoms, moved by their initial-state shifts to the mean of that element's atoms there.", "binding_energy_eV": {"In 3d5/2": {"r²SCAN": 449.79, "HSE06": 449.83, "PBEsol": 449.72}, "O 1s": {"r²SCAN": 535.39, "HSE06": 535.37, "PBEsol": 535.58}}, "standard_deviation_of_those_atoms'_levels_in_r²SCAN_eV": {"In": 0.29, "O": 0.25}, "electronic_permittivity_in_the_slab's_middle_in_r²SCAN": 4.3, "change_of_the_vacuum_level_from_the_clean_face's_in_r²SCAN_eV": 0.26}, "lines": [{"line": "Mo 3d5/2", "atom": "Mo1", "which_is": "Mo in F5Mo, bonded to 5 F, and to O of the surface", "atoms_like_it_with_itself": 1, "bond_lengths_ang": {"F": [1.83, 1.83, 1.92, 1.95, 2.08], "surface O": [1.66]}, "height_over_the_clean_face's_outermost_heavy_atom_ang": 2.2, "rerun": "So r²SCAN and HSE06 were run again from r²SCAN's own ground state, which stops sooner, with less of that transfer, and those are the values here. Where a transfer is real, the first value may be the better one. PBEsol's correction for the images takes the new dipole too. At first r²SCAN gave 239.27 eV.", "doubt": "Its energy was slow to settle, probably as electrons drifted into a level that the hole pulls down. So every functional's value may include some or all of that transfer, and a measured line may be split, or lie higher. The functionals differ by over 1 eV, which is far more than usual.", "binding_energy_eV": {"r²SCAN": 239.44, "HSE06": 240.64, "PBEsol": 238.8}, "shifts": [{"from": "free MoF6's Mo bonded to 6 F", "eV": {"r²SCAN": -4.23, "HSE06": -4.19, "PBEsol": -4.11}, "initial-state_part_in_r²SCAN_eV": -1.76, "final-state_part_in_r²SCAN_eV": -2.47}], "in_r²SCAN": {"bader_charge_without_and_with_the_hole_e": [3.03, 2.7], "species'_gain_of_bader_electrons_with_the_hole": 0.97, "correction_for_the_hole's_images_already_included_eV": 1.79}}, {"line": "F 1s", "atom": "F2", "which_is": "F, bonded to 3 In of the surface", "atoms_like_it_with_itself": 1, "bond_lengths_ang": {"surface In": [2.17, 2.3, 2.35]}, "height_over_the_clean_face's_outermost_heavy_atom_ang": -1.2, "binding_energy_eV": {"r²SCAN": 690.24, "HSE06": 690.14, "PBEsol": 690.13}, "shifts": [{"from": "free MoF6's F bonded to Mo", "eV": {"r²SCAN": -2.9, "HSE06": -3.07, "PBEsol": -2.96}, "initial-state_part_in_r²SCAN_eV": -1.6, "final-state_part_in_r²SCAN_eV": -1.3}], "in_r²SCAN": {"bader_charge_without_and_with_the_hole_e": [-0.79, -0.06], "species'_gain_of_bader_electrons_with_the_hole": 0.27, "correction_for_the_hole's_images_already_included_eV": 1.73}}, {"line": "F 1s", "atom": "F3", "which_is": "F in F5Mo, bonded to Mo, and to In of the surface", "atoms_like_it_with_itself": 1, "bond_lengths_ang": {"Mo": [2.08], "surface In": [2.12]}, "height_over_the_clean_face's_outermost_heavy_atom_ang": 0.9, "binding_energy_eV": {"r²SCAN": 690.38, "HSE06": 690.35, "PBEsol": 690.29}, "shifts": [{"from": "free MoF6's F bonded to Mo", "eV": {"r²SCAN": -2.77, "HSE06": -2.86, "PBEsol": -2.8}, "initial-state_part_in_r²SCAN_eV": -1.92, "final-state_part_in_r²SCAN_eV": -0.85}], "in_r²SCAN": {"bader_charge_without_and_with_the_hole_e": [-0.74, -0.01], "species'_gain_of_bader_electrons_with_the_hole": 0.3, "correction_for_the_hole's_images_already_included_eV": 1.97}}, {"line": "F 1s", "atom": "F4", "which_is": "F in F5Mo, bonded to Mo, and to In of the surface", "atoms_like_it_with_itself": 1, "bond_lengths_ang": {"Mo": [1.95], "surface In": [2.23]}, "height_over_the_clean_face's_outermost_heavy_atom_ang": 0.8, "binding_energy_eV": {"r²SCAN": 691.3, "HSE06": 691.31, "PBEsol": 691.19}, "shifts": [{"from": "free MoF6's F bonded to Mo", "eV": {"r²SCAN": -1.84, "HSE06": -1.9, "PBEsol": -1.91}, "initial-state_part_in_r²SCAN_eV": -0.85, "final-state_part_in_r²SCAN_eV": -0.99}], "in_r²SCAN": {"bader_charge_without_and_with_the_hole_e": [-0.68, 0.0], "species'_gain_of_bader_electrons_with_the_hole": 0.23, "correction_for_the_hole's_images_already_included_eV": 1.99}}, {"line": "F 1s", "atom": "F5", "which_is": "F in F5Mo, bonded to Mo", "atoms_like_it_with_itself": 3, "bond_lengths_ang": {"Mo": [1.83]}, "height_over_the_clean_face's_outermost_heavy_atom_ang": 3.0, "rerun": "So r²SCAN and HSE06 were run again from r²SCAN's own ground state, which stops sooner, with less of that transfer, and those are the values here. Where a transfer is real, the first value may be the better one. PBEsol's correction for the images takes the new dipole too. At first r²SCAN gave 691.00 eV.", "doubt": "Its energy was slow to settle, probably as electrons drifted into a level that the hole pulls down. So every functional's value may include some or all of that transfer, and a measured line may be split, or lie higher. ", "binding_energy_eV": {"r²SCAN": 691.23, "HSE06": 691.29, "PBEsol": 691.13}, "shifts": [{"from": "free MoF6's F bonded to Mo", "eV": {"r²SCAN": -1.91, "HSE06": -1.92, "PBEsol": -1.96}, "initial-state_part_in_r²SCAN_eV": -0.78, "final-state_part_in_r²SCAN_eV": -1.13}], "in_r²SCAN": {"bader_charge_without_and_with_the_hole_e": [-0.55, 0.07], "species'_gain_of_bader_electrons_with_the_hole": 0.35, "range_of_the_like_atoms'_initial-state_shifts_from_this_one_eV": [-0.13, 0.14], "correction_for_the_hole's_images_already_included_eV": 2.12}}, {"line": "In 3d5/2", "atom": "In6", "which_is": "surface In bonded to 4 O, and to 2 F of the species", "atoms_like_it_with_itself": 2, "bond_lengths_ang": {"O": [2.11, 2.12, 2.13, 2.33], "species F": [2.12, 2.3]}, "height_over_the_clean_face's_outermost_heavy_atom_ang": -1.1, "binding_energy_eV": {"r²SCAN": 450.2, "HSE06": 450.27, "PBEsol": 450.11}, "shifts": [{"from": "the substrate's own line", "eV": {"r²SCAN": 0.42, "HSE06": 0.44, "PBEsol": 0.38}, "initial-state_part_in_r²SCAN_eV": 0.21, "final-state_part_in_r²SCAN_eV": 0.21}], "in_r²SCAN": {"bader_charge_without_and_with_the_hole_e": [1.99, 2.44], "range_of_the_like_atoms'_initial-state_shifts_from_this_one_eV": [0.0, 0.27], "correction_for_the_hole's_images_already_included_eV": 1.72}}, {"line": "O 1s", "atom": "O7", "which_is": "surface O bonded to Mo of the species", "atoms_like_it_with_itself": 1, "bond_lengths_ang": {"species Mo": [1.66]}, "height_over_the_clean_face's_outermost_heavy_atom_ang": 3.0, "doubt": "Its energy was slow to settle, probably as electrons drifted into a level that the hole pulls down. So every functional's value may include some or all of that transfer, and a measured line may be split, or lie higher. ", "binding_energy_eV": {"r²SCAN": 537.59, "HSE06": 538.03, "PBEsol": 537.55}, "shifts": [{"from": "the substrate's own line", "eV": {"r²SCAN": 2.2, "HSE06": 2.67, "PBEsol": 1.96}, "initial-state_part_in_r²SCAN_eV": 2.03, "final-state_part_in_r²SCAN_eV": 0.17}], "in_r²SCAN": {"bader_charge_without_and_with_the_hole_e": [-0.67, -0.46], "correction_for_the_hole's_images_already_included_eV": 1.94}}, {"line": "In 3d5/2", "atom": "In8", "which_is": "surface In bonded to 4 O, and to F of the species", "atoms_like_it_with_itself": 1, "bond_lengths_ang": {"O": [2.09, 2.1, 2.13, 2.23], "species F": [2.17]}, "height_over_the_clean_face's_outermost_heavy_atom_ang": -1.2, "binding_energy_eV": {"r²SCAN": 450.23, "HSE06": 450.29, "PBEsol": 450.14}, "shifts": [{"from": "the substrate's own line", "eV": {"r²SCAN": 0.44, "HSE06": 0.46, "PBEsol": 0.42}, "initial-state_part_in_r²SCAN_eV": 0.26, "final-state_part_in_r²SCAN_eV": 0.18}], "in_r²SCAN": {"bader_charge_without_and_with_the_hole_e": [1.97, 2.41], "correction_for_the_hole's_images_already_included_eV": 1.7}}], "agreement_of_the_functionals": {"shifts_whose_sign_they_agree_on": 8, "shifts_whose_sign_they_disagree_on": 0, "their_mean_span": "0.16 eV, or 8% of the shifts' mean size"}, "clean_face's_top_atoms'_binding_energies_in_r²SCAN_eV": ["F bonded to 2 In, 0.0 Å deep: 689.28", "F bonded to 2 In, 0.3 Å deep: 690.41", "In bonded to 4 O and 2 F, 1.2 Å deep: 450.34", "O bonded to 3 In, 0.6 Å deep: 535.25", "In bonded to 5 O and F, 1.3 Å deep: 450.08", "In bonded to 3 O and 3 F, 1.5 Å deep: 450.74", "In bonded to 5 O, 1.2 Å deep: 449.95", "O bonded to 4 In, 2.2 Å deep: 535.10", "O bonded to 4 In, 1.8 Å deep: 535.58", "In bonded to 5 O, 1.5 Å deep: 450.27"], "structure": {"about": "In Å, with z along the outward normal. The atoms with lines are numbered, and the rest of the species and the slab's nearest atoms follow.", "cell_ang": [[14.324, 0.0, 0.0], [-7.162, 12.405, 0.0], [0.0, 0.0, 22.0]], "atoms": ["Mo1 0.00 0.00 0.00", "F2 -0.25 -0.28 -3.39", "F3 -1.44 0.81 -1.27", "F4 1.13 0.81 -1.38", "F5 -0.07 1.65 0.78", "In6 -2.01 1.18 -3.28", "O7 1.29 -0.63 0.84", "In8 -0.26 -2.46 -3.38", "F -1.40 -0.62 1.00", "F -0.22 -1.51 -1.15", "O -2.19 -3.16 -3.00", "O 1.70 -2.99 -2.87", "O -2.28 3.23 -2.85", "O -3.77 0.03 -3.00", "O -0.31 -1.95 -5.45", "O -2.16 0.87 -5.39", "O -0.09 -4.44 -4.39", "In 1.60 1.15 -3.53", "O -0.11 2.22 -4.14", "O 3.16 -0.20 -3.12", "F 1.44 3.61 -2.36", "O 1.64 0.73 -5.69", "In 1.65 -5.06 -3.40", "In -1.91 -5.28 -3.53", "In -0.43 4.17 -3.39", "In -0.46 -4.02 -6.39", "F -0.08 -5.71 -2.20", "In -0.29 1.79 -6.26"]}, "run_times": ["the ground state of a slab in VASP, in PBEsol and then r²SCAN and then HSE06, with its answer to a field (133 atoms): 4,832 s on 16 vCPUs (Intel Xeon).", "a core hole of a slab in VASP, in PBEsol and then r²SCAN and then HSE06, 8 runs (133 atoms): 2,769 to 4,464 s each on 16 vCPUs (AMD EPYC, Intel Xeon).", "a core hole of a slab in VASP, in r²SCAN and then HSE06, 2 runs (133 atoms): 3,731 to 7,069 s each on 16 vCPUs (AMD EPYC, Intel Xeon)."]}